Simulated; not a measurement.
{"formula": "RhSn", "space_group": "P2_13", "property": "lattice thermal conductivity", "of": {"temperature_K": 300}, "method": {"name": "the phonons' Boltzmann equation with three-phonon, four-phonon and isotope scattering but none by electrons, and wave-like tunnelling between branches, on forces from r²SCAN", "program": "The DFT code, phono3py 4.13 and FourPhonon 1.3, with our own scripts for the force constants", "known_error": "In our test on six metals, against the lattice's part in published calculations that have the electrons' scattering, three came within 15% and three were about 2 to 4 times too high, and four carbides and nitrides that we checked for their high values were 4 to 9 times too high."}, "notes": ["The conductivity is a mean over directions, for the perfect lattice as it is at 0 K, whether or not that survives to this temperature.", "The force constants were fitted to the forces in 108 randomly displaced supercells, without the long-range forces of Born charges, which need a gap.", "In r²SCAN the crystal has no gap, or one of under 0.1 eV. Heat that electrons carry, which is most of a good metal's, is left out, and so is their scattering of phonons. In our test, InAs, InSb and black phosphorus, whose calculated gaps are under 0.1 eV, came within 13% of their measured conductivities. Cu, TiC and θ-TaN came within 15% of the lattice's part in published calculations that have that scattering, but W was 4 times as high. Al was about 2 to 3.5 times as high as published even without it. TiN, HfN, TaC and NbC, which were checked for their high values, were 4 to 9 times as high as published lattice parts.", "The strongest bonds set the cubic forces' share, which says little of a loosely held atom.", "The carriers' medians are weighted by the heat that each mode carries, and that of the free path needn't be the product of the other two. These medians follow whichever modes still carry the heat, so more scattering can raise them.", "Branches are counted from the lowest at each wavevector.", "The phonons' mesh has 1,331 wavevectors, and a listed mode's share of the heat is that of all its equivalent wavevectors together. The modes nearest Γ also stand for the longer waves that the mesh misses, so their shares, and those of the lowest frequencies, depend on the mesh.", "Tunnelling between branches is in the conductivity, and is left out of the shares of the heat and of the medians. Tunnelling isn't calculated again for any figure in grains, with one isotope or without four-phonon scattering.", "The grains' walls are taken to scatter every phonon.", "The heat capacity and the diffusivity too are the vibrations' alone.", "The supercells' electrons are smeared by 0.2 eV, which weakens any anomaly that comes from the Fermi surface.", "Wavevectors q are in the reciprocal axes of the conventional cell.", "The values leave out spin–orbit coupling.", "The remaining notes are on the crystal's structure and ground state.", "A real form can lie above another if it is made at high pressure or temperature. DFT can also misrank two forms, as r²SCAN puts rutile above anatase, and hcp Co above bcc."], "caution": "The crystal's structure or ground state is in some doubt; see the notes after the results.", "values": {"conductivity_W_per_m_K": 3.3, "isotopically_pure_conductivity_W_per_m_K": 3.3, "conductivity_in_100_nm_grains_W_per_m_K": 2.6, "lattice_thermal_diffusivity_mm2_per_s": 1.4, "isochoric_heat_capacity_MJ_per_m3_K": 2.32, "heat_carriers": {"median_free_path_nm": 11, "median_speed_km_per_s": 2.1, "median_lifetime_ps": 5.4, "percent_of_heat_capacity_that_carries_half_the_heat": 2.2}, "frequency_below_which_heat_is_carried_cm-1": {"50%": 61, "90%": 146}, "percent_of_heat_by_frequency_cm-1": {"0 to 20": 11, "20 to 40": 20, "40 to 60": 19, "60 to 80": 19, "80 to 100": 9, "100 to 120": 3, "120 to 140": 7, "140 to 160": 9, "over 160": 4}, "percent_of_heat_by_branch": {"1": 20, "2": 27, "3": 24, "4": 4, "5": 1, "6": 0, "7 to 24": 23}, "modes_that_carry_the_most_heat": [{"branch": 3, "at": "q = (1/11, 1/11, 0)", "equivalent_wavevectors": 12, "frequency_cm-1": 39, "speed_km_per_s": 4.5, "lifetime_ps": 20, "percent_of_heat": 5.6}, {"branch": 3, "at": "q = (1/11, 0, 0)", "equivalent_wavevectors": 6, "frequency_cm-1": 27, "speed_km_per_s": 4.6, "lifetime_ps": 26, "percent_of_heat": 4.5}, {"branch": 1, "at": "q = (1/11, 0, 0)", "equivalent_wavevectors": 6, "frequency_cm-1": 14, "speed_km_per_s": 2.4, "lifetime_ps": 70, "percent_of_heat": 3.3}, {"branch": 2, "at": "q = (1/11, 0, 0)", "equivalent_wavevectors": 6, "frequency_cm-1": 14, "speed_km_per_s": 2.4, "lifetime_ps": 69, "percent_of_heat": 3.1}, {"branch": 2, "at": "q = (1/11, 1/11, 0)", "equivalent_wavevectors": 12, "frequency_cm-1": 20, "speed_km_per_s": 2.4, "lifetime_ps": 37, "percent_of_heat": 2.9}, {"branch": 3, "at": "q = (2/11, 1/11, 1/11)", "equivalent_wavevectors": 24, "frequency_cm-1": 65, "speed_km_per_s": 4.0, "lifetime_ps": 6.3, "percent_of_heat": 2.1}, {"branch": 3, "at": "q = (1/11, 1/11, 1/11)", "equivalent_wavevectors": 8, "frequency_cm-1": 47, "speed_km_per_s": 4.4, "lifetime_ps": 13, "percent_of_heat": 2.1}, {"branch": 1, "at": "q = (1/11, 1/11, 0)", "equivalent_wavevectors": 12, "frequency_cm-1": 19, "speed_km_per_s": 2.3, "lifetime_ps": 22, "percent_of_heat": 1.5}], "heat_capacity_weighted_anharmonic_linewidth_percent_of_frequency": 1.7, "cubic_forces_at_classical_thermal_displacements_percent_of_harmonic": 18, "four_phonon_percent_of_heat_carrying_phonons_scattering": 8, "tunnelling_percent_of_conductivity": 5}, "structure": {"cell": {"a": 5.154}, "sites": [["Rh", "4a", 0.1054, 0.1054, 0.1054], ["Sn", "4a", 0.4101, 0.4101, 0.4101]], "relaxed_in": "r²SCAN", "starting_structure": "a measured one from the Crystallography Open Database"}, "ground_state": {"method": "r²SCAN", "program": "dft", "energy_above_hull_meV_per_atom": 27, "magnetic_order": "none"}, "notes_on_the_results": {"notes": ["The conductivity would be 8% higher without four-phonon scattering, and unchanged in the relaxation-time approximation.", "Our own correction for the longest sound waves, which phono3py's mesh samples poorly, gives 9% of the conductivity.", "A separate calculation of its harmonic spectrum, by frozen waves, found no imaginary mode at its own wavevectors.", "The remaining notes are on the crystal's structure and ground state.", "The crystal lies 27 meV per atom above another structure of this formula, one built by analogy with a form of RhGe, in space group Pnma."]}, "run_times": {"this_property": ["Drawing of randomly displaced supercells: 1 s on 4 vCPUs (AMD EPYC).", "r²SCAN single point, 112 runs: from 12 s (24 atoms, 48 k-points) to 58 s (40 atoms, 60 k-points) on 16 vCPUs (AMD EPYC), summing to 52 min.", "phono3py and FourPhonon, phonon Boltzmann transport with three-phonon scattering and randomly sampled four-phonon processes, after a fit of force constants to given forces (8 atoms, 1,331 three-phonon q-points): 72 s on 16 vCPUs (AMD EPYC).", "Together these used 14 vCPU-hours."]}}